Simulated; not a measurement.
{"formula": "Pd9Cu2Ag", "space_group": "P4/mmm", "property": "orbital make-up of the electronic states", "method": {"name": "r²SCAN, with Löwdin's projections of the states", "program": "our DFT code", "known_error": "In our tests on 61 crystals, our DFT code and VASP agreed within 0.05 eV on a centre and 1 point on a share nine times in ten, but another choice of orbitals often changes a share by 10 to 60% of itself, and typically moves a centre by 0.1 eV, or by 0.3 for an early metal's d and 0.7 for a metal's p."}, "notes": ["Our DFT code projects the states on free atoms' orbitals, made orthogonal by Löwdin's method, and our own script averages over energy, so counts and shares are approximate."], "caution": "The crystal's structure or ground state is in some doubt; see the notes after the results.", "values": {"filled_shells": null, "shares_at_the_fermi_level_percent": null}, "structure": {"cell": {"a": 3.884, "c": 11.591}, "sites": [["Pd", "1a", 0, 0, 0], ["Pd", "2e", 0, 0.5, 0.5], ["Pd", "2g", 0, 0, 0.3378], ["Pd", "4i", 0, 0.5, 0.1753], ["Cu", "2h", 0.5, 0.5, 0.3372], ["Ag", "1c", 0.5, 0.5, 0]], "relaxed_in": "r²SCAN", "starting_structure": "a calculated one from the Alexandria database"}, "ground_state": {"method": "r²SCAN", "program": "our DFT code", "energy_above_hull_meV_per_atom": 7, "magnetic_order": "ferromagnetic", "kind_of_order_is_decided_in_this_method": false}, "notes_on_the_results": {"notes": ["A run for this analysis departs from the ground state's: a moment differs by 0.37 μB. So one of the two isn't converged, or they are in different states. For that reason its figures, which follow, don't count as the crystal's values. Filled states per atom, of the shells that this analysis covers, with their centre, and in brackets their mean energies around the 10% and the 90% mark: Pd 4d, 9.3 electrons at −2.53 eV (−4.66 to −0.61); Cu 3d, 9.8 electrons at −2.00 eV (−3.64 to −0.72); Ag 4d, 9.8 electrons at −4.30 eV (−5.32 to −1.87). Energies are from the Fermi level, and states are counted down to −12 eV. A shell may have gaps between its marks, and a little weight in a distant band can pull either one far out.", "A run for this analysis departs from the ground state's: a moment differs by 0.37 μB. So one of the two isn't converged, or they are in different states. For that reason its figures, which follow, don't count as the crystal's values. States at the Fermi level, per eV and per atom of each element: Pd 4d 1.276, Cu 3d 0.152 and Ag 4d 0.064. So the states there are 88% Pd 4d, 2% Cu 3d and 9% in other orbitals. All the states, of both spins, per eV and atom: 1.083 at the Fermi level. Below it they average 1.017 over 0.3 eV and 1.845 over 1.5 eV, and above it 0.830 and 0.391. Within 1.5 eV of the Fermi level, and averaged over about 0.1 eV, that density is highest (2.97) at −0.70 eV. It is lowest (0.22) at +0.55 eV.", "The remaining notes are on the crystal's structure and ground state.", "DFT often gives a metal weak moments that the real one lacks, so this one's may not be real."]}, "run_times": {"this_property": ["Our DFT code, r²SCAN single point with density of states, 4 runs (12 atoms, 1,734-point k-mesh for the density of states, spin-polarised): from 53 s (243 k-points) to 1.9 min (980 k-points) on 16 vCPUs (AMD EPYC), summing to 5.6 min."]}}